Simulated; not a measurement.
{"formula": "Ca4PtCu3", "space_group": "Pmm2", "property": "plasma frequency and Fermi velocity", "method": {"name": "r²SCAN", "program": "The DFT code and BoltzTraP2 26.3.1", "known_error": "In our tests on 28 metals, its plasma frequencies missed the measured ones by 13% in the median and were mostly too high, most of all in the magnets Fe and FeSn, at 1.7 and 2.6 times the measured."}, "notes": ["BoltzTraP2 interpolated the bands from 3328 irreducible k-points. The sums over the Fermi surface are at 300 K, without spin–orbit coupling. The plasma frequency is Drude's, unscreened. All electrons are taken to have one mean free path λ, which isn't calculated. Correlations that make electrons heavier are left out."], "values": {"plasma_frequency_eV": 4.04, "rms_fermi_velocity_1e5_m_per_s": 6.11, "resistivity_times_mean_free_path_1e-16_ohm_m2": 19.5, "lowest_plasma_frequency_eV": 2.81, "highest_plasma_frequency_eV": 5.17, "resistivity_times_mean_free_path_along_best_axis_1e-16_ohm_m2": 12.3, "resistivity_times_mean_free_path_along_worst_axis_1e-16_ohm_m2": 37.4}, "structure": {"cell": {"a": 4.134, "b": 4.241, "c": 10.674}, "sites": [["Ca", "1a", 0, 0, 0], ["Ca", "1b", 0, 0.5, 0.2907], ["Ca", "1c", 0.5, 0, 0.5139], ["Ca", "1d", 0.5, 0.5, 0.7899], ["Pt", "1a", 0, 0, 0.7165], ["Cu", "1b", 0, 0.5, 0.5847], ["Cu", "1c", 0.5, 0, 0.2037], ["Cu", "1d", 0.5, 0.5, 0.0922]], "relaxed_in": "r²SCAN", "starting_structure": "a calculated one from the Alexandria database"}, "ground_state": {"method": "r²SCAN", "program": "dft", "energy_above_hull_meV_per_atom": 23, "magnetic_order": "none"}, "notes_on_the_results": {"notes": ["The plasma frequency is 5.17 eV along b, 3.79 along a and 2.81 along c, with a root mean square of 4.04. On their own k-mesh, these sums have 0.39 states per eV and atom at the Fermi level.", "The resistivity times λ is 12.3 × 10⁻¹⁶ Ω m² along b, 21.7 along a and 37.4 along c, with a harmonic mean of 19.5."]}, "run_times": {"this_property": ["r²SCAN single point with band energies (8 atoms, 240 k-points, bands at 82 k-points): 32 s on 4 vCPUs (Intel Xeon).", "r²SCAN single point with band energies, 10 runs (8 atoms, 240 k-points): from 13 s (bands at 210 k-points) to 37 s (bands at 1,109 k-points) on 16 vCPUs (AMD EPYC), summing to 4.7 min.", "BoltzTraP2, band interpolation and Boltzmann transport, 4 runs (8 atoms): from 6 s (5 bands, 480 irreducible k-points) to 14 s (5 bands, 1,309 irreducible k-points) on 4 vCPUs (AMD EPYC), summing to 34 s.", "BoltzTraP2, band interpolation and Boltzmann transport (8 atoms, 5 bands, 3,328 irreducible k-points): 31 s on 32 vCPUs (AMD EPYC).", "Together these used 95 vCPU-minutes."]}}